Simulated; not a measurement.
{"material": "amorphous La₀.₉Si₀.₁O₁.₅₅ on 4H-SiC", "family": "amorphous insulators on GaN and silicon carbide", "design": {"channel": "4H-SiC", "host": "La", "guest": "Si", "share": 0.1, "nitrogen": 0}, "what": "one cell of amorphous La₀.₉Si₀.₁O₁.₅₅", "formula": "La34O59Si4", "method": "Quenched from the melt with the learned potential PET-MAD, which also gave the vibrations, and relaxed with its cell in r²SCAN (our DFT code). The gap with vibrations is from one snapshot, so its difference from the gap at rest is noisy. A gap is at Γ. It passes over one filled level for every 20 anions, and up to as many empty ones that are spread over fewer than ten atoms. The optical permittivity is from r²SCAN in VASP.", "check_against_measurements": {"summary": "Barriers for holes were compared with 18 photoemission values from three groups, mostly of simple oxides on GaN. A change of insulator within one group's values was 0.63 eV off, against 1.03 eV for predicting no change, but among the metal oxides alone it was hardly better than predicting no change. Barriers for electrons failed the same check (1.6 eV off, no better than no change), and oxynitrides, the interface's own dipole and the other properties are unchecked.", "properties": {"barrier for holes": {"bar": "missed, with an error in a change of 0.63 eV, where 0.5 was allowed and predicting no change gives 1.03", "least_change_taken_as_resolved": "0.65 eV"}}, "failed": {"barrier for electrons": "an error in a change of 1.63 eV, against a bar of 0.50 and 1.60 for predicting no change"}}, "known_limit": "Against 12 measured cases on GaN and SiC, ten of this method's conduction edges were within about 0.8 eV, as often high as low. MgO's was about 3 eV too low, and that of an oxide of Al and Ti 1.5 eV too high. So a change in the barrier for electrons between insulators was no better than predicting none.", "caveats": ["By our own rule, a cell is partly crystallised if its cations' strongest Bragg peak is over half a perfect crystal's. Glassy ones have 0.15 to 0.4 of it, and some lie between.", "The hybrid's gaps of these glasses can miss those of real films by about 2 eV either way. Silica's is 9.9 eV against a measured 8.9 (Afanas'ev and Stesmans, 2000), and MgO's barriers on GaN are 2.3 eV for holes and 0.1 for electrons, against a measured 1.2 and 2.8 (Supardan and colleagues, 2019)."], "quench_ps": 13.8, "partly_crystallised": false, "density_g_cm3": 5.978, "optical_permittivity_zz": 4.083, "gap_ev": {"r2scan": 3.944, "hse06": 4.955, "dielectric_dependent_pbe0": 5.65, "dielectric_dependent_pbe0_with_vibrations": 5.516}, "cations": {"La": {"anions_around": 6.529, "median_bond_angstrom": 2.474}, "Si": {"anions_around": 4.0, "median_bond_angstrom": 1.643}}, "largest_force_left_ev_angstrom": 0.049, "structure_from_learned_potential": {"lattice_angstrom": [[11.688, 0.0, 0.0], [0.0, 11.688, 0.0], [0.0, 0.0, 11.688]], "sites_fractional": [["O", 0.8751, 0.8504, 0.335], ["La", 0.8083, 0.4457, 0.3308], ["O", 0.8833, 0.424, 0.1465], ["O", 0.6716, 0.109, 0.7046], ["La", 0.8706, 0.0178, 0.1334], ["O", 0.2806, 0.5947, 0.7171], ["O", 0.5329, 0.6097, 0.5377], ["La", 0.3485, 0.5106, 0.556], ["O", 0.7411, 0.0715, 0.2708], ["O", 0.2501, 0.9251, 0.4713], ["O", 0.7385, 0.8536, 0.13], ["O", 0.0734, 0.7675, 0.2161], ["O", 0.2321, 0.005, 0.2204], ["O", 0.3313, 0.0508, 0.0286], ["La", 0.1143, 0.691, 0.6466], ["La", 0.3827, 0.2233, 0.7226], ["O", 0.5079, 0.2612, 0.8826], ["O", 0.9092, 0.1998, 0.0699], ["La", 0.0732, 0.9137, 0.3536], ["Si", 0.7754, 0.1984, 0.7287], ["O", 0.1264, 0.1328, 0.4921], ["O", 0.1159, 0.4894, 0.1244], ["La", 0.8367, 0.9176, 0.6917], ["La", 0.3874, 0.8228, 0.8097], ["La", 0.5532, 0.0046, 0.5791], ["O", 0.2338, 0.3886, 0.3654], ["O", 0.0939, 0.0064, 0.0335], ["O", 0.4452, 0.0175, 0.7591], ["O", 0.1954, 0.8427, 0.7547], ["O", 0.5062, 0.6108, 0.0248], ["O", 0.9612, 0.3157, 0.3749], ["O", 0.9567, 0.5955, 0.3626], ["La", 0.6701, 0.8855, 0.3229], ["La", 0.3113, 0.1028, 0.4022], ["O", 0.5161, 0.8756, 0.9662], ["Si", 0.5645, 0.7122, 0.6265], ["La", 0.2838, 0.5855, 0.0382], ["O", 0.7291, 0.9109, 0.8548], ["O", 0.4845, 0.9824, 0.3821], ["La", 0.1767, 0.432, 0.7997], ["La", 0.8816, 0.7131, 0.1975], ["O", 0.5956, 0.1729, 0.0813], ["O", 0.5613, 0.677, 0.7627], ["O", 0.7804, 0.5133, 0.5407], ["O", 0.5161, 0.7766, 0.2641], ["La", 0.3892, 0.2608, 0.0441], ["La", 0.9635, 0.5311, 0.9947], ["O", 0.3661, 0.4385, 0.1768], ["O", 0.3847, 0.2412, 0.266], ["O", 0.0088, 0.876, 0.5554], ["La", 0.393, 0.8645, 0.1224], ["La", 0.6181, 0.3957, 0.5444], ["La", 0.0888, 0.322, 0.5277], ["O", 0.8929, 0.1564, 0.6624], ["O", 0.9047, 0.7275, 0.993], ["La", 0.5919, 0.0602, 0.9006], ["O", 0.9883, 0.378, 0.8661], ["La", 0.862, 0.4956, 0.7253], ["La", 0.8442, 0.7011, 0.4928], ["O", 0.7935, 0.188, 0.8673], ["La", 0.5313, 0.4817, 0.8588], ["O", 0.4607, 0.8083, 0.6083], ["La", 0.8594, 0.1283, 0.4343], ["La", 0.5364, 0.578, 0.2216], ["O", 0.46, 0.4243, 0.3815], ["La", 0.3779, 0.7886, 0.4166], ["La", 0.0085, 0.1652, 0.8839], ["Si", 0.3574, 0.3751, 0.3001], ["La", 0.7455, 0.3215, 0.0283], ["La", 0.5936, 0.2057, 0.2757], ["La", 0.1466, 0.5946, 0.2983], ["O", 0.4823, 0.4069, 0.6827], ["O", 0.7421, 0.3279, 0.6917], ["O", 0.2803, 0.7846, 0.9834], ["O", 0.9056, 0.6939, 0.6865], ["La", 0.039, 0.2939, 0.194], ["O", 0.443, 0.1701, 0.5416], ["O", 0.7436, 0.9867, 0.5072], ["La", 0.6839, 0.7566, 0.9573], ["O", 0.2271, 0.6593, 0.4751], ["O", 0.7163, 0.2718, 0.4194], ["O", 0.3385, 0.4215, 0.9262], ["O", 0.0483, 0.4872, 0.6452], ["La", 0.134, 0.0058, 0.6527], ["O", 0.648, 0.3876, 0.2001], ["O", 0.2565, 0.3535, 0.6246], ["O", 0.1171, 0.6113, 0.8993], ["O", 0.7205, 0.6359, 0.3031], ["Si", 0.2073, 0.0629, 0.0939], ["O", 0.1732, 0.1847, 0.7731], ["O", 0.679, 0.7814, 0.5902], ["La", 0.0825, 0.8231, 0.9306], ["O", 0.9841, 0.0777, 0.277], ["O", 0.3186, 0.6805, 0.2246], ["O", 0.1866, 0.2021, 0.0907], ["O", 0.9957, 0.9729, 0.8052], ["O", 0.7402, 0.4939, 0.9091]]}, "structure_after_r2scan": {"lattice_angstrom": [[11.874, -0.22, -0.102], [-0.22, 11.315, -0.087], [-0.102, -0.087, 11.953]], "sites_fractional": [["O", 0.8764, 0.8628, 0.3253], ["La", 0.8092, 0.4458, 0.3423], ["O", 0.8828, 0.4399, 0.1576], ["O", 0.6798, 0.0935, 0.7054], ["La", 0.8735, 0.0114, 0.1308], ["O", 0.2786, 0.6122, 0.715], ["O", 0.5592, 0.5928, 0.5533], ["La", 0.3628, 0.5242, 0.5678], ["O", 0.7441, 0.0702, 0.2622], ["O", 0.252, 0.9277, 0.4709], ["O", 0.738, 0.8388, 0.1279], ["O", 0.0672, 0.7685, 0.2235], ["O", 0.2271, 0.0131, 0.2284], ["O", 0.3209, 0.0492, 0.0369], ["La", 0.1133, 0.6951, 0.6268], ["La", 0.381, 0.2227, 0.7246], ["O", 0.5039, 0.2579, 0.885], ["O", 0.9094, 0.204, 0.0672], ["La", 0.0717, 0.9242, 0.3534], ["Si", 0.7782, 0.1962, 0.7305], ["O", 0.1264, 0.1346, 0.4903], ["O", 0.1172, 0.4899, 0.1249], ["La", 0.8349, 0.921, 0.7042], ["La", 0.379, 0.8125, 0.8001], ["La", 0.553, 0.0025, 0.5745], ["O", 0.226, 0.3714, 0.3471], ["O", 0.0882, 0.9987, 0.0425], ["O", 0.4453, 0.0137, 0.7513], ["O", 0.1911, 0.8465, 0.7472], ["O", 0.5103, 0.6054, 0.031], ["O", 0.9563, 0.3171, 0.3758], ["O", 0.9585, 0.6077, 0.3797], ["La", 0.6709, 0.8789, 0.3139], ["La", 0.3157, 0.1121, 0.4076], ["O", 0.5162, 0.874, 0.9596], ["Si", 0.5704, 0.7071, 0.6364], ["La", 0.2811, 0.5805, 0.0403], ["O", 0.7402, 0.9145, 0.8692], ["O", 0.4837, 0.9904, 0.3764], ["La", 0.1758, 0.4336, 0.7918], ["La", 0.8835, 0.7073, 0.1999], ["O", 0.5979, 0.1682, 0.077], ["O", 0.5486, 0.6743, 0.7685], ["O", 0.7843, 0.5103, 0.5404], ["O", 0.5116, 0.7726, 0.2586], ["La", 0.3844, 0.2583, 0.0428], ["La", 0.9658, 0.5258, 0.9935], ["O", 0.3653, 0.4372, 0.1731], ["O", 0.3913, 0.2395, 0.2646], ["O", 0.0025, 0.8836, 0.5497], ["La", 0.3973, 0.8658, 0.1114], ["La", 0.6139, 0.3832, 0.5494], ["La", 0.0972, 0.3317, 0.5138], ["O", 0.8919, 0.1542, 0.6662], ["O", 0.9132, 0.7252, 0.9959], ["La", 0.5943, 0.0582, 0.8953], ["O", 0.9909, 0.3783, 0.8583], ["La", 0.8674, 0.4974, 0.7188], ["La", 0.8374, 0.7141, 0.494], ["O", 0.7938, 0.1928, 0.8665], ["La", 0.5343, 0.4758, 0.8658], ["O", 0.4657, 0.7921, 0.5956], ["La", 0.8554, 0.1211, 0.4293], ["La", 0.543, 0.5708, 0.2218], ["O", 0.4455, 0.4411, 0.38], ["La", 0.3717, 0.7937, 0.4017], ["La", 0.0085, 0.1692, 0.8883], ["Si", 0.3533, 0.3752, 0.2948], ["La", 0.7461, 0.3224, 0.0361], ["La", 0.5931, 0.1952, 0.2704], ["La", 0.1412, 0.5961, 0.2974], ["O", 0.4834, 0.4042, 0.6902], ["O", 0.7385, 0.3247, 0.6913], ["O", 0.2821, 0.7835, 0.9762], ["O", 0.9146, 0.6975, 0.6852], ["La", 0.0374, 0.2943, 0.1988], ["O", 0.4547, 0.1789, 0.5471], ["O", 0.7336, 0.9744, 0.4941], ["La", 0.6832, 0.7507, 0.9576], ["O", 0.233, 0.6497, 0.4699], ["O", 0.7116, 0.2643, 0.4197], ["O", 0.3339, 0.4169, 0.9222], ["O", 0.0483, 0.4871, 0.6414], ["La", 0.1282, 0.0146, 0.6533], ["O", 0.6482, 0.388, 0.2055], ["O", 0.2615, 0.3584, 0.6175], ["O", 0.1198, 0.6046, 0.905], ["O", 0.7211, 0.646, 0.3157], ["Si", 0.2004, 0.0628, 0.1026], ["O", 0.1724, 0.1931, 0.7779], ["O", 0.6864, 0.7832, 0.6243], ["La", 0.0841, 0.8203, 0.923], ["O", 0.9853, 0.0887, 0.2713], ["O", 0.3026, 0.6922, 0.2217], ["O", 0.1822, 0.2059, 0.092], ["O", 0.9993, 0.9753, 0.8068], ["O", 0.7389, 0.4961, 0.9161]]}, "run_times": ["r²SCAN and HSE06 on the channel's crystal in our DFT code (8 atoms): 8 s on 16 vCPUs (Intel Xeon).", "melt, quench and vibrations of the glass with PET-MAD, 6 runs (97 atoms): 786 to 857 s each on 4 vCPUs (Intel Xeon).", "r²SCAN relaxation of the glass in our DFT code, 6 runs (97 atoms): 129 to 767 s each on 16 vCPUs (AMD EPYC, Intel Xeon).", "levels of the glass in our DFT code, once with HSE06 and twice with dielectric-dependent PBE0, 6 runs (97 atoms): 252 to 488 s each on 16 vCPUs (AMD EPYC, Intel Xeon).", "melt and quench of the insulator on the channel with PET-MAD, 10 runs (264 atoms): 688 to 2,814 s each on 16 vCPUs (AMD EPYC, Intel Xeon).", "r²SCAN relaxation of the stack in our DFT code, 10 runs (360 atoms): 209 to 677 s each on 16 vCPUs (Intel Xeon)."]}